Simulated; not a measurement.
{"formula": "V4Ir5Ga", "space_group": "P4/mmm", "property": "Mössbauer parameters", "of": {"nucleus": "193Ir"}, "method": {"name": "r²SCAN", "program": "dft", "known_error": "These runs use the DFT code's usual PAW data, as the ground state did."}, "notes": ["The hyperfine field rests on the calculated magnetic order, leaves out its orbital and dipolar parts, which can be as large, and isn't given as a value. It has hardly been tested at this nucleus, and may be several times off.", "Spin–orbit coupling is left out, which can move the gradients at and beside Ir. In our tests it moved some heavy elements' by next to nothing, and Bi's in Bi₂Se₃ by over half.", "The gradients are those of the magnetic state, whose order, uneven filling of the orbitals or slight distortion can give a site a gradient or an asymmetry that the structure's symmetry forbids.", "The remaining notes are on the crystal's structure and ground state.", "r²SCAN can give a metal moments that are too large, or that the real one lacks, and can choose the wrong order."], "caution": "The crystal's structure or ground state is in some doubt; see the notes after the results.", "structure": {"cell": {"a": 2.78, "c": 17.817}, "sites": [["V", "2g", 0, 0, 0.1008], ["V", "2g", 0, 0, 0.3029], ["Ir", "1c", 0.5, 0.5, 0], ["Ir", "2h", 0.5, 0.5, 0.2008], ["Ir", "2h", 0.5, 0.5, 0.4005], ["Ga", "1b", 0, 0, 0.5]], "relaxed_in": "r²SCAN", "starting_structure": "a calculated one from the Alexandria database"}, "values": {"sites": {"Ir1": {"isomer_shift_mm_per_s": 1.27, "quadrupole_splitting_mm_per_s": 1.41, "Vzz_1e21_V_per_m2": 9.16, "asymmetry": 0.07, "Vzz_axis": "along c", "contact_hyperfine_field_T": null}, "Ir2": {"isomer_shift_mm_per_s": 1.26, "quadrupole_splitting_mm_per_s": 1.58, "Vzz_1e21_V_per_m2": 10.2, "asymmetry": 0.04, "Vzz_axis": "along c", "contact_hyperfine_field_T": null}, "Ir3": {"isomer_shift_mm_per_s": 0.52, "quadrupole_splitting_mm_per_s": 2.93, "Vzz_1e21_V_per_m2": 19.0, "asymmetry": 0.01, "Vzz_axis": "along c", "contact_hyperfine_field_T": null}}, "mean_isomer_shift_mm_per_s": 0.97}, "ground_state": {"method": "r²SCAN", "program": "dft", "energy_above_hull_meV_per_atom": 31, "magnetic_order": "antiferromagnetic"}, "notes_on_the_results": {"notes": ["The parameters are for atoms at rest. Velocities are for the γ ray of 73 keV. The splitting has the sign of eQVzz, for the ground level's tabulated quadrupole moment Q of +751 mb (Stone, IAEA, INDC(NDS)-0833, 2021). A site's number counts its element's sites in the structure's order.", "At Ir1 the calculation gives a contact hyperfine field of size 15.7 T.", "At Ir2 the calculation gives a contact hyperfine field of size 14.8 T.", "At Ir3 the calculation gives a contact hyperfine field of size 11.9 T.", "By Löwdin's projections in the DFT code, Ir1's d orbitals hold 7.95 electrons, and dxy + dx²−y² − (dxz + dyz)/2 − dz² is −0.04, with z along the axis of Vzz; Ir2's d orbitals hold 7.95 electrons, and dxy + dx²−y² − (dxz + dyz)/2 − dz² is −0.05, with z along the axis of Vzz; Ir3's d orbitals hold 8.04 electrons, and dxy + dx²−y² − (dxz + dyz)/2 − dz² is −0.07, with z along the axis of Vzz. These counts move charge from anions to cations, so they compare only between sites with like neighbours, and to about 0.03 electron. A positive imbalance makes Vzz more positive, but uneven p orbitals, which aren't counted, often outweigh it.", "The isomer shift is against Ir metal, from the density at the nucleus by a straight line that is fitted to the measured shifts of 7 sites. So few sites make the known error itself unsure, and five of them are complex ions, which we calculated in salts of our own choice.", "The remaining notes are on the crystal's structure and ground state.", "In its magnetic order, a distortion shifts atoms by up to 0.02 Å, which is averaged out in the structure that is given."]}, "run_times": {"this_property": ["r²SCAN single point with electric field gradients (40 atoms, 180 k-points, spin-polarised): 14 min on 16 vCPUs (Intel Xeon).", "r²SCAN single point with electric field gradients on a coarser k-mesh as a check (40 atoms, 108 k-points, spin-polarised): 1.9 min on 16 vCPUs (Intel Xeon).", "r²SCAN single point (40 atoms, 200 k-points, spin-polarised): 8.9 min on 16 vCPUs (AMD EPYC).", "Together these used 6.5 vCPU-hours."]}}